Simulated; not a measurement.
{"material": "amorphous SiO₂/largely crystalline HfO₂ with an oxide layer of 75% Ti and 25% Be", "family": "dipole layers between amorphous silica and largely crystalline hafnia", "design": {"dopant": "Ti", "codopant": "Be", "share": 25}, "added_cations_1e14_per_cm2": {"Be": 1.81, "Ti": 5.44}, "method": "Learned potentials made this structure. NEP89 quenched the two films, and PET-MAD relaxed them, and then, with every mass set to 25 u, melted the middle of the stack at 5000 K, held it at 3200 K for 4.5 ps, cooled it to 1400 K in 9 ps and then to 100 K, and relaxed it. r²SCAN at 500 eV (PAW, Γ point, dipole correction) then relaxed it for up to 12 steps, towards 0.12 eV/Å. Atoms tagged 0 stayed where the potentials put them, and those tagged 2 moved as one body. The undoped stacks' and crystalline oxides' values were calculated beforehand in the DFT code, with the same PAW files. A threshold shift is the vacuum step of a blank, which is the same stack with a layer of HfO₂, less this stack's.", "check_against_measurements": "This method missed its check: for six elements, differences between mean shifts were 0.32 V off, where 0.25 was allowed and predicting no change gives 0.44. That supports a large change's direction, and not its size. The other quantities are unchecked. No measured shift was compared for Be. Measured with Ti alone, in other stacks: about +0.25 V for 1 nm of its oxide (Maeng et al., Applied Physics Letters 96, 082905, 2010).", "limits": "There is no silicon channel, gate metal or fixed charge, and the layer was put at the interface by hand. The potentials have no explicit long-range electrostatics. PET-MAD's energies favour large dipoles more than r²SCAN's do, so it probably exaggerates differences between layers. The slab's free faces can set its gap. The melt's height is fixed by an assumed volume for each oxide, which the added thickness mostly repeats.", "note": "This is one small glass. Its step scatters from glass to glass by 0.6 to 1.2 V, depending on the layer, so only the mean of many is a prediction. A state's shares are as the DFT code divides it among the atoms, and another division would give other shares.", "zero_of_the_shifts": "The blank only adds HfO₂ to HfO₂, which should shift nothing, yet its vacuum step lies 0.26 ± 0.05 V from that of the stack with no layer, for an unknown cause. So the zero of these shifts is unsure by about that much, and those from the blank were mostly more negative than the measured ones. This layer's mean shift is negative from the blank and positive from the stack with no layer, so the calculation doesn't show which way it moves a threshold.", "threshold_shift_of_all_cells_V": {"mean": -0.066, "standard_error": 0.066, "cells": 126, "mean_from_the_stack_with_no_layer": 0.199}, "r2SCAN": {"vacuum_step_hafnia_less_silica_eV": -2.189, "slab_gap_eV": 2.883, "highest_filled_state_shares": {"Si": 0.02, "O": 0.95, "Hf": 0.03, "Be": 0.0, "Ti": 0.01}, "lowest_empty_state_shares": {"Si": 0.01, "O": 0.18, "Hf": 0.01, "Be": 0.01, "Ti": 0.8}, "threshold_shift_V": 0.495, "largest_force_left_eV_per_angstrom": 0.102, "dopants": {"Be": {"effective_coordination_number": 2.9, "oxygen_bond_angstrom": 1.543, "share_of_its_oxygens_on_Si": 0.67, "share_of_its_oxygens_on_Hf": 0.5}, "Ti": {"effective_coordination_number": 4.3, "oxygen_bond_angstrom": 1.869, "share_of_its_oxygens_on_Si": 0.4, "share_of_its_oxygens_on_Hf": 0.6}}, "Si_O_Si_bridges": 39, "oxygens_on_one_Si": 18, "O_O_bonds": 0}, "structure_from_the_learned_potentials": {"cell_angstrom": [10.5, 10.5, 29.0], "elements": "Si O O O O O Si O O O O O Si Si O Si O O O Si O O O Si O Si Si Si O O Si Si O Si Si Si O O O Si Si O Si O O Si O O O O O Si O Si O O O O Si O Si O Si O O O O O O O O O O O O O O O Hf Hf O O O O O Hf Hf Hf Hf O O O O O O O Hf O Hf Hf O Hf O Hf Hf O O O O O Hf O O O O O O Hf O O O Hf O O Hf Hf O Hf O O Hf O Hf Hf O Hf O O O O O O Hf Hf Be Ti O O O O O Be O O Ti O Ti Ti Ti O O O O Ti O O", "tags": "1101111100111111100001001000011101100010000010000010101010100010111001111112221212212121112122112122222122211121121221121211111222122122111222111111111111111111111111", "positions_angstrom": [[0.436, 2.37, 11.698], [0.673, 3.961, 11.623], [5.498, 1.942, 7.962], [8.036, 0.847, 14.779], [8.403, 3.76, 14.474], [3.708, 7.744, 10.195], [2.526, 6.906, 9.536], [7.759, 0.679, 17.338], [8.62, 5.064, 6.862], [3.021, 6.167, 8.168], [4.368, 1.897, 12.728], [7.91, 5.382, 12.37], [5.202, 8.008, 10.76], [7.561, 5.106, 13.945], [4.03, 6.664, 14.858], [8.615, 8.512, 12.784], [5.941, 6.572, 11.076], [2.45, 4.68, 5.959], [6.457, 4.384, 8.191], [3.416, 8.642, 6.423], [3.221, 0.674, 7.602], [8.053, 5.835, 9.565], [1.993, 8.897, 7.219], [6.089, 3.212, 7.139], [9.854, 1.848, 16.119], [8.752, 9.887, 7.484], [2.376, 6.126, 6.653], [6.188, 8.374, 7.974], [5.011, 3.895, 6.136], [3.894, 1.535, 10.075], [2.083, 4.748, 11.647], [3.377, 2.15, 11.483], [9.232, 0.253, 6.184], [7.561, 6.349, 11.051], [0.139, 1.59, 17.516], [0.744, 7.982, 7.745], [3.233, 3.182, 7.954], [9.786, 8.64, 7.656], [1.158, 7.748, 9.277], [7.53, 5.58, 7.978], [8.826, 3.444, 6.763], [0.48, 1.343, 7.802], [0.002, 1.269, 6.242], [3.533, 9.895, 5.392], [1.973, 5.797, 10.502], [3.462, 3.5, 6.355], [7.404, 2.807, 6.292], [4.726, 8.61, 7.356], [8.807, 0.345, 8.803], [3.287, 2.171, 5.448], [3.31, 3.754, 11.33], [3.953, 1.818, 8.503], [10.039, 2.257, 13.055], [2.821, 0.724, 5.995], [1.871, 1.611, 11.771], [9.991, 2.781, 5.835], [6.105, 2.418, 15.519], [9.069, 2.975, 8.305], [4.826, 5.259, 15.103], [6.768, 6.92, 7.556], [9.789, 1.638, 8.862], [0.836, 6.633, 6.815], [2.247, 0.436, 15.668], [7.237, 9.408, 7.31], [5.116, 9.011, 11.978], [10.189, 1.842, 10.391], [8.042, 3.54, 17.438], [3.229, 7.18, 5.742], [1.272, 0.677, 5.481], [8.236, 7.8, 11.368], [7.858, 6.199, 15.143], [6.086, 8.643, 9.544], [0.574, 4.253, 14.713], [10.08, 6.868, 17.354], [10.158, 0.455, 18.645], [10.101, 5.327, 23.558], [2.044, 5.333, 23.598], [7.612, 3.585, 21.79], [1.729, 10.392, 19.486], [0.896, 0.077, 23.178], [5.529, 8.365, 16.513], [10.138, 3.577, 21.601], [2.045, 8.826, 23.598], [9.459, 9.89, 12.644], [4.845, 5.339, 23.539], [9.883, 7.649, 15.538], [3.476, 8.832, 22.063], [1.641, 3.713, 19.535], [4.507, 4.953, 18.322], [8.06, 8.52, 16.243], [4.847, 1.838, 23.541], [6.352, 9.314, 19.353], [10.138, 7.079, 21.602], [4.887, 7.084, 21.581], [0.33, 3.019, 18.224], [5.351, 0.326, 17.11], [8.729, 5.335, 22.086], [3.133, 3.354, 18.152], [8.728, 1.835, 22.085], [0.896, 7.08, 23.18], [7.614, 7.087, 21.79], [6.137, 0.087, 23.173], [4.846, 8.836, 23.537], [9.967, 0.447, 14.233], [0.897, 3.578, 23.18], [2.358, 0.079, 21.78], [4.886, 3.582, 21.585], [5.596, 5.456, 16.559], [2.299, 5.493, 13.047], [3.287, 5.259, 19.948], [6.138, 3.586, 23.172], [1.787, 1.792, 20.128], [8.642, 8.623, 19.948], [7.286, 5.336, 23.602], [2.772, 8.612, 17.67], [2.36, 3.582, 21.783], [10.101, 8.835, 23.557], [6.837, 10.062, 15.788], [0.85, 8.431, 19.46], [2.047, 1.828, 23.597], [5.4, 10.49, 14.303], [6.138, 7.086, 23.17], [8.661, 5.323, 19.971], [1.403, 0.997, 14.462], [6.505, 7.24, 19.859], [9.82, 6.97, 19.244], [1.549, 0.733, 17.18], [3.477, 1.831, 22.066], [7.288, 1.838, 23.608], [7.61, 0.088, 21.791], [7.468, 3.732, 19.324], [7.286, 8.838, 23.603], [3.476, 5.334, 22.065], [4.64, 9.32, 18.296], [2.357, 7.082, 21.778], [8.728, 8.837, 22.084], [3.281, 8.954, 20.009], [5.602, 3.022, 18.406], [6.076, 5.202, 19.646], [4.885, 0.085, 21.584], [10.106, 1.828, 23.554], [10.136, 0.075, 21.598], [2.46, 7.13, 19.17], [8.153, 0.038, 19.161], [9.927, 3.487, 14.057], [2.028, 5.203, 14.774], [7.236, 8.898, 13.651], [3.635, 4.158, 15.14], [8.089, 1.874, 19.954], [1.418, 6.963, 15.327], [3.65, 0.632, 18.834], [5.868, 9.432, 13.164], [5.946, 4.876, 14.004], [2.977, 6.133, 17.372], [6.887, 7.067, 16.546], [3.516, 1.52, 15.836], [4.362, 1.86, 17.681], [7.96, 2.441, 16.018], [2.971, 7.724, 15.989], [2.86, 9.47, 15.365], [9.525, 7.459, 13.596], [4.762, 7.214, 18.849], [0.914, 5.706, 19.476], [4.809, 1.694, 14.472], [10.434, 9.493, 15.49], [7.532, 6.861, 18.192]]}, "structure_after_r2SCAN": {"cell_angstrom": [10.5, 10.5, 29.0], "elements": "Si O O O O O Si O O O O O Si Si O Si O O O Si O O O Si O Si Si Si O O Si Si O Si Si Si O O O Si Si O Si O O Si O O O O O Si O Si O O O O Si O Si O Si O O O O O O O O O O O O O O O Hf Hf O O O O O Hf Hf Hf Hf O O O O O O O Hf O Hf Hf O Hf O Hf Hf O O O O O Hf O O O O O O Hf O O O Hf O O Hf Hf O Hf O O Hf O Hf Hf O Hf O O O O O O Hf Hf Be Ti O O O O O Be O O Ti O Ti Ti Ti O O O O Ti O O", "tags": "1101111100111111100001001000011101100010000010000010101010100010111001111112221212212121112122112122222122211121121221121211111222122122111222111111111111111111111111", "positions_angstrom": [[0.546, 2.197, 11.692], [0.747, 3.8, 11.726], [5.498, 1.942, 7.962], [8.223, 0.478, 14.761], [8.589, 3.43, 14.361], [3.728, 7.61, 10.249], [2.515, 6.829, 9.567], [7.952, 0.124, 17.303], [8.62, 5.064, 6.862], [3.021, 6.167, 8.168], [4.474, 1.719, 12.695], [7.993, 5.112, 12.255], [5.245, 7.858, 10.758], [7.693, 4.731, 13.809], [4.255, 6.193, 14.797], [8.748, 8.224, 12.805], [6.003, 6.419, 11.034], [2.45, 4.68, 5.959], [6.457, 4.384, 8.191], [3.416, 8.642, 6.423], [3.221, 0.674, 7.602], [8.125, 5.763, 9.521], [1.993, 8.897, 7.219], [6.089, 3.212, 7.139], [10.064, 1.397, 16.076], [8.752, 9.887, 7.484], [2.376, 6.126, 6.653], [6.188, 8.374, 7.974], [5.011, 3.895, 6.136], [3.982, 1.447, 10.053], [2.144, 4.619, 11.663], [3.475, 2.025, 11.468], [9.232, 0.253, 6.184], [7.617, 6.172, 11.014], [0.342, 1.057, 17.459], [0.744, 7.982, 7.745], [3.233, 3.182, 7.954], [9.786, 8.64, 7.656], [1.168, 7.693, 9.279], [7.53, 5.58, 7.978], [8.826, 3.444, 6.763], [0.48, 1.343, 7.802], [0.002, 1.269, 6.242], [3.533, 9.895, 5.392], [1.974, 5.704, 10.548], [3.462, 3.5, 6.355], [7.404, 2.807, 6.292], [4.726, 8.61, 7.356], [8.807, 0.345, 8.803], [3.287, 2.171, 5.448], [3.362, 3.627, 11.297], [3.953, 1.818, 8.503], [10.238, 1.945, 13.08], [2.821, 0.724, 5.995], [1.977, 1.449, 11.716], [9.991, 2.781, 5.835], [6.323, 2.114, 15.481], [9.069, 2.975, 8.305], [5.03, 4.781, 15.022], [6.768, 6.92, 7.556], [9.789, 1.638, 8.862], [0.836, 6.633, 6.815], [2.494, 0.028, 15.598], [7.237, 9.408, 7.31], [5.208, 8.811, 12.016], [10.241, 1.796, 10.382], [8.253, 3.036, 17.398], [3.229, 7.18, 5.742], [1.272, 0.677, 5.481], [8.319, 7.586, 11.385], [7.942, 5.809, 15.009], [6.092, 8.563, 9.558], [0.752, 3.919, 14.772], [10.277, 6.366, 17.247], [10.392, -0.136, 18.54], [10.351, 4.708, 23.477], [2.294, 4.714, 23.516], [7.862, 2.966, 21.708], [1.93, 9.796, 19.432], [1.146, -0.541, 23.097], [5.695, 7.881, 16.433], [10.388, 2.958, 21.519], [2.295, 8.208, 23.516], [9.622, 9.575, 12.664], [5.096, 4.72, 23.458], [10.135, 7.296, 15.502], [3.726, 8.213, 21.982], [1.844, 3.126, 19.49], [4.723, 4.392, 18.227], [8.254, 8.067, 16.204], [5.097, 1.22, 23.46], [6.592, 8.731, 19.264], [10.388, 6.46, 21.52], [5.137, 6.465, 21.499], [0.506, 2.461, 18.215], [5.517, -0.188, 17.058], [8.979, 4.716, 22.004], [3.331, 2.8, 18.109], [8.978, 1.216, 22.004], [1.146, 6.461, 23.098], [7.864, 6.468, 21.708], [6.387, -0.532, 23.091], [5.096, 8.217, 23.456], [10.2, 0.118, 14.225], [1.148, 2.96, 23.098], [2.608, -0.54, 21.698], [5.136, 2.963, 21.503], [5.8, 4.94, 16.472], [2.42, 5.249, 13.108], [3.517, 4.691, 19.87], [6.388, 2.967, 23.091], [1.955, 1.191, 20.066], [8.865, 8.004, 19.875], [7.536, 4.718, 23.521], [2.986, 8.098, 17.6], [2.61, 2.963, 21.701], [10.351, 8.216, 23.476], [7.03, 9.63, 15.729], [1.065, 7.832, 19.376], [2.298, 1.209, 23.516], [5.607, 10.287, 14.258], [6.388, 6.468, 23.088], [8.869, 4.726, 19.892], [1.665, 0.582, 14.379], [6.741, 6.635, 19.773], [10.03, 6.368, 19.14], [1.785, 0.271, 17.1], [3.728, 1.213, 21.984], [7.539, 1.219, 23.526], [7.86, -0.531, 21.71], [7.671, 3.127, 19.269], [7.536, 8.219, 23.522], [3.726, 4.715, 21.984], [4.868, 8.773, 18.267], [2.608, 6.463, 21.697], [8.978, 8.219, 22.002], [3.503, 8.341, 19.936], [5.811, 2.439, 18.366], [6.295, 4.625, 19.548], [5.135, -0.534, 21.503], [10.356, 1.21, 23.472], [10.386, -0.544, 21.517], [2.673, 6.537, 19.061], [8.387, -0.556, 19.072], [10.134, 3.202, 14.025], [2.235, 4.827, 14.824], [7.366, 8.607, 13.672], [3.838, 3.681, 15.028], [8.338, 1.268, 19.881], [1.666, 6.629, 15.3], [3.862, 0.06, 18.851], [6.026, 9.213, 13.152], [6.1, 4.392, 13.875], [3.183, 5.566, 17.267], [7.081, 6.606, 16.473], [3.744, 1.116, 15.812], [4.542, 1.297, 17.683], [8.155, 2.088, 15.875], [3.252, 7.341, 15.9], [3.133, 9.073, 15.304], [9.647, 7.139, 13.594], [4.993, 6.647, 18.758], [1.128, 5.114, 19.367], [4.969, 1.473, 14.424], [10.64, 9.141, 15.479], [7.762, 6.296, 18.097]]}, "run_times": ["melt and quench of 2 cells with the learned potential PET-MAD, 64 runs (166 atoms): 2,324 to 5,666 s each on 4 vCPUs (AMD EPYC, Intel Xeon).", "r²SCAN relaxation, 128 runs (166 atoms): 115 to 806 s each on 16 vCPUs (AMD EPYC, Intel Xeon).", "HSE06 single point, 4 runs (166 atoms): 637 to 804 s each on 16 vCPUs (AMD EPYC, Intel Xeon)."]}